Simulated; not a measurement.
{"material": "amorphous Sc₀.₇Mg₀.₃O₀.₈₂N₀.₃₅ on monolayer WS₂", "family": "amorphous insulators on monolayer channels", "design": {"channel": "WS2", "host": "Sc", "guest": "Mg", "share": 0.3, "nitrogen": 0.3}, "what": "one cell of amorphous Sc₀.₇Mg₀.₃O₀.₈₂N₀.₃₅", "formula": "Mg16Sc37N19O43", "method": "Quenched from the melt with the learned potential PET-MAD, which also gave the vibrations, and relaxed with its cell in r²SCAN (our DFT code). The gap with vibrations is from one snapshot, so its difference from the gap at rest is noisy. A gap is at Γ. It passes over one filled level for every 20 anions, and up to as many empty ones that are spread over fewer than ten atoms. Our DFT code is version 0.2.0, and VASP is version 6.6.1, in our patched build r10. PET-MAD gives forces in two ways, as the gradient of its energy and by a quicker direct prediction, which needn't agree with it. This cell was quenched with the gradient, and the glasses in the method's own check against measurements with the direct forces. The optical permittivity is from r²SCAN in VASP.", "check_against_measurements": {"summary": "This method failed its check, against 20 barriers for holes by photoemission on MoS₂ and WS₂ of one or more layers. A change of insulator was 1.31 eV off (root mean square), where 0.5 was allowed and predicting no change gives 1.28. The values were 1.0 eV off, and the worst, one each of TiO₂ and ZnO, 2.5 eV. Three changes of channel on silica were 0.95 eV off, against 0.57. Six conduction edges by internal photoemission were from 0.4 eV too low to 1.4 eV too high. These figures are from before hydrogen was tethered to the anions in the melt. The channel's gap, which the barrier for electrons subtracts, is unchecked, as are the density, the permittivity and the bonds.", "properties": {}}, "caveats": ["By our own rule, a cell is partly crystallised if its cations' strongest Bragg peak is over half a perfect crystal's. Glassy ones have 0.15 to 0.4 of it, and some lie between.", "The hybrid's gaps of these glasses can miss those of real films by about 2 eV either way. Silica's is 9.9 eV against a measured 8.9 (Afanas'ev and Stesmans, 2000)."], "quench_ps": 13.8, "partly_crystallised": false, "density_g_cm3": 3.549, "optical_permittivity_zz": 4.752, "gap_ev": {"r2scan": 3.088, "hse06": 3.876, "dielectric_dependent_pbe0": 4.299, "dielectric_dependent_pbe0_with_vibrations": 3.97}, "cations": {"Mg": {"anions_around": 4.812, "median_bond_angstrom": 2.078}, "Sc": {"anions_around": 5.568, "median_bond_angstrom": 2.145}}, "largest_force_left_ev_angstrom": 0.043, "structure_from_learned_potential": {"lattice_angstrom": [[11.233, 0.0, 0.0], [0.0, 11.233, 0.0], [0.0, 0.0, 11.233]], "sites_fractional": [["N", 0.9299, 0.2463, 0.6066], ["Sc", 0.1081, 0.3278, 0.2242], ["Sc", 0.0241, 0.2604, 0.7531], ["O", 0.2089, 0.4794, 0.2177], ["Sc", 0.6596, 0.7761, 0.2866], ["N", 0.4024, 0.5524, 0.3662], ["Sc", 0.6646, 0.0808, 0.3402], ["Sc", 0.2026, 0.5185, 0.3989], ["O", 0.1464, 0.8701, 0.5527], ["N", 0.4043, 0.3439, 0.0454], ["N", 0.5833, 0.5611, 0.9187], ["O", 0.442, 0.2701, 0.6651], ["O", 0.7547, 0.49, 0.7087], ["O", 0.6463, 0.0084, 0.5047], ["N", 0.0119, 0.9188, 0.2636], ["Sc", 0.4502, 0.6154, 0.7958], ["Sc", 0.7254, 0.6532, 0.8543], ["O", 0.3523, 0.158, 0.8739], ["Sc", 0.4081, 0.9671, 0.1988], ["Sc", 0.606, 0.1192, 0.7851], ["Sc", 0.3188, 0.4106, 0.6265], ["Mg", 0.7511, 0.4033, 0.8809], ["Sc", 0.4922, 0.2295, 0.1733], ["Sc", 0.3255, 0.8968, 0.6194], ["Mg", 0.8085, 0.3318, 0.5097], ["Sc", 0.2757, 0.1487, 0.3782], ["Mg", 0.3569, 0.3951, 0.28], ["Mg", 0.9108, 0.8263, 0.3937], ["Sc", 0.4122, 0.9649, 0.8897], ["Sc", 0.9912, 0.4416, 0.9803], ["N", 0.5048, 0.8164, 0.1967], ["O", 0.6155, 0.301, 0.8342], ["O", 0.0414, 0.4331, 0.8055], ["O", 0.0994, 0.6724, 0.3733], ["N", 0.4917, 0.0038, 0.6919], ["Mg", 0.1689, 0.5538, 0.785], ["O", 0.1315, 0.3382, 0.0374], ["O", 0.2555, 0.9906, 0.2908], ["O", 0.6045, 0.9996, 0.9145], ["Sc", 0.1019, 0.6916, 0.5654], ["N", 0.8725, 0.7084, 0.2353], ["Mg", 0.0784, 0.0331, 0.5725], ["N", 0.7562, 0.476, 0.4198], ["O", 0.7236, 0.7819, 0.9913], ["Mg", 0.8021, 0.5941, 0.1108], ["N", 0.0343, 0.6825, 0.7323], ["N", 0.8667, 0.5695, 0.9316], ["O", 0.0979, 0.1399, 0.4296], ["Sc", 0.9566, 0.0828, 0.3365], ["Sc", 0.8685, 0.8763, 0.1451], ["Mg", 0.2789, 0.1539, 0.711], ["Mg", 0.2634, 0.4818, 0.041], ["N", 0.959, 0.2048, 0.2011], ["O", 0.7651, 0.0567, 0.7473], ["O", 0.2681, 0.3395, 0.4369], ["Sc", 0.4953, 0.122, 0.5505], ["O", 0.3473, 0.7986, 0.4372], ["Sc", 0.9415, 0.1569, 0.0302], ["Sc", 0.1051, 0.9609, 0.8638], ["O", 0.0364, 0.4197, 0.3887], ["O", 0.1492, 0.6048, 0.9702], ["Sc", 0.4208, 0.6531, 0.5185], ["Sc", 0.7692, 0.9224, 0.87], ["N", 0.7389, 0.9434, 0.2526], ["O", 0.5352, 0.3864, 0.2457], ["Sc", 0.9166, 0.5631, 0.3632], ["Mg", 0.1913, 0.8519, 0.3768], ["Sc", 0.2596, 0.2102, 0.0319], ["O", 0.4901, 0.0744, 0.0923], ["O", 0.9433, 0.8877, 0.8282], ["O", 0.1825, 0.2959, 0.6628], ["O", 0.6807, 0.1954, 0.1784], ["Sc", 0.2652, 0.749, 0.0172], ["O", 0.9146, 0.965, 0.5243], ["Mg", 0.9247, 0.5381, 0.7372], ["O", 0.8052, 0.1857, 0.3927], ["Sc", 0.5468, 0.7236, 0.0402], ["O", 0.6618, 0.2352, 0.5829], ["O", 0.1005, 0.089, 0.7408], ["Sc", 0.8117, 0.3054, 0.2423], ["O", 0.894, 0.4477, 0.1629], ["O", 0.8315, 0.016, 0.0199], ["O", 0.3853, 0.6183, 0.0898], ["Sc", 0.4317, 0.3318, 0.8706], ["N", 0.8999, 0.6841, 0.516], ["Sc", 0.9074, 0.8124, 0.6627], ["O", 0.8914, 0.2932, 0.9239], ["N", 0.3333, 0.4769, 0.8143], ["Mg", 0.0872, 0.2986, 0.51], ["N", 0.732, 0.779, 0.7117], ["Sc", 0.7338, 0.6186, 0.5564], ["O", 0.0755, 0.8301, 0.0235], ["O", 0.3114, 0.0731, 0.5512], ["O", 0.1039, 0.0825, 0.0036], ["O", 0.479, 0.1214, 0.3483], ["O", 0.3018, 0.9399, 0.0411], ["Sc", 0.5901, 0.5232, 0.3426], ["Mg", 0.0052, 0.7107, 0.9103], ["Sc", 0.6009, 0.3776, 0.6677], ["Mg", 0.664, 0.0415, 0.0818], ["O", 0.5014, 0.5191, 0.6293], ["Mg", 0.0607, 0.7228, 0.2059], ["O", 0.447, 0.7624, 0.6641], ["N", 0.2714, 0.2243, 0.212], ["Sc", 0.3773, 0.6988, 0.2616], ["O", 0.4247, 0.774, 0.9156], ["O", 0.2635, 0.9164, 0.7909], ["Sc", 0.8066, 0.1048, 0.583], ["Sc", 0.1463, 0.9607, 0.1434], ["Mg", 0.5177, 0.485, 0.0838], ["O", 0.227, 0.777, 0.1958], ["N", 0.6105, 0.7091, 0.4535], ["Sc", 0.5984, 0.8591, 0.6091], ["N", 0.2377, 0.571, 0.5777], ["O", 0.6325, 0.6048, 0.1798]]}, "structure_after_r2scan": {"lattice_angstrom": [[11.245, -0.275, -0.077], [-0.275, 11.164, -0.123], [-0.077, -0.123, 11.212]], "sites_fractional": [["N", 0.9255, 0.2534, 0.6095], ["Sc", 0.1094, 0.3166, 0.2322], ["Sc", 0.0242, 0.2582, 0.7541], ["O", 0.2058, 0.4737, 0.2123], ["Sc", 0.6687, 0.7803, 0.2904], ["N", 0.402, 0.5537, 0.3623], ["Sc", 0.6649, 0.0756, 0.3371], ["Sc", 0.2003, 0.5196, 0.3933], ["O", 0.1485, 0.8665, 0.5513], ["N", 0.3979, 0.3494, 0.0466], ["N", 0.575, 0.5697, 0.9192], ["O", 0.4346, 0.2745, 0.6582], ["O", 0.753, 0.4883, 0.7071], ["O", 0.6434, 0.0072, 0.5006], ["N", 0.019, 0.9168, 0.264], ["Sc", 0.4477, 0.6224, 0.7965], ["Sc", 0.7258, 0.6478, 0.8538], ["O", 0.347, 0.162, 0.8725], ["Sc", 0.4096, 0.9732, 0.2023], ["Sc", 0.6177, 0.1198, 0.78], ["Sc", 0.3153, 0.4134, 0.6247], ["Mg", 0.7608, 0.394, 0.878], ["Sc", 0.4897, 0.2289, 0.1731], ["Sc", 0.3306, 0.8979, 0.6236], ["Mg", 0.8001, 0.3337, 0.5168], ["Sc", 0.2721, 0.1492, 0.3806], ["Mg", 0.3537, 0.3959, 0.2708], ["Mg", 0.9125, 0.8268, 0.3919], ["Sc", 0.415, 0.9728, 0.9007], ["Sc", 0.9951, 0.4463, 0.9854], ["N", 0.5171, 0.8325, 0.2003], ["O", 0.6115, 0.3022, 0.8368], ["O", 0.0408, 0.4323, 0.8086], ["O", 0.095, 0.6675, 0.3701], ["N", 0.4938, 0.0088, 0.6883], ["Mg", 0.1683, 0.5552, 0.7856], ["O", 0.1172, 0.3225, 0.039], ["O", 0.2593, 0.9877, 0.2964], ["O", 0.6093, 0.9995, 0.9093], ["Sc", 0.0999, 0.6889, 0.565], ["N", 0.8702, 0.7071, 0.2351], ["Mg", 0.0881, 0.0295, 0.565], ["N", 0.753, 0.4745, 0.4207], ["O", 0.7295, 0.781, 0.9925], ["Mg", 0.7969, 0.5918, 0.1093], ["N", 0.0367, 0.6816, 0.7337], ["N", 0.8641, 0.5631, 0.9312], ["O", 0.0934, 0.1398, 0.425], ["Sc", 0.9452, 0.0735, 0.332], ["Sc", 0.873, 0.8737, 0.1416], ["Mg", 0.2782, 0.1586, 0.7075], ["Mg", 0.2632, 0.4826, 0.0405], ["N", 0.9541, 0.2021, 0.2041], ["O", 0.7695, 0.0475, 0.7408], ["O", 0.2567, 0.3412, 0.4265], ["Sc", 0.4957, 0.1218, 0.548], ["O", 0.3528, 0.7969, 0.4379], ["Sc", 0.952, 0.1629, 0.0298], ["Sc", 0.1107, 0.9606, 0.8611], ["O", 0.0294, 0.4164, 0.3839], ["O", 0.1427, 0.5973, 0.9761], ["Sc", 0.422, 0.652, 0.5194], ["Sc", 0.7727, 0.9213, 0.8699], ["N", 0.7685, 0.9462, 0.2712], ["O", 0.5335, 0.3888, 0.2425], ["Sc", 0.9144, 0.5634, 0.359], ["Mg", 0.1966, 0.8452, 0.3769], ["Sc", 0.2547, 0.2096, 0.0288], ["O", 0.4875, 0.0752, 0.0794], ["O", 0.9449, 0.8824, 0.8346], ["O", 0.1795, 0.295, 0.6588], ["O", 0.6773, 0.1946, 0.182], ["Sc", 0.2646, 0.7489, 0.0235], ["O", 0.9175, 0.9644, 0.5265], ["Mg", 0.9257, 0.5323, 0.7383], ["O", 0.8019, 0.1867, 0.398], ["Sc", 0.5487, 0.7317, 0.0396], ["O", 0.6586, 0.2316, 0.5952], ["O", 0.0986, 0.0849, 0.7376], ["Sc", 0.8139, 0.3051, 0.248], ["O", 0.885, 0.4488, 0.1619], ["O", 0.8331, 0.0185, 0.0222], ["O", 0.3863, 0.6238, 0.0916], ["Sc", 0.4297, 0.337, 0.8725], ["N", 0.9019, 0.687, 0.5159], ["Sc", 0.9112, 0.8159, 0.6622], ["O", 0.8905, 0.2872, 0.9202], ["N", 0.3298, 0.4786, 0.8146], ["Mg", 0.0793, 0.2989, 0.5078], ["N", 0.7343, 0.7738, 0.7103], ["Sc", 0.7348, 0.6199, 0.5578], ["O", 0.0748, 0.8227, 0.0323], ["O", 0.3078, 0.0721, 0.5502], ["O", 0.1055, 0.0768, 0.0043], ["O", 0.4791, 0.119, 0.3401], ["O", 0.2997, 0.9383, 0.0438], ["Sc", 0.5907, 0.5266, 0.3428], ["Mg", 0.0019, 0.7095, 0.9107], ["Sc", 0.5935, 0.3793, 0.6703], ["Mg", 0.6653, 0.0517, 0.0718], ["O", 0.4995, 0.5219, 0.6306], ["Mg", 0.0598, 0.724, 0.2023], ["O", 0.4502, 0.766, 0.6656], ["N", 0.2727, 0.2152, 0.2091], ["Sc", 0.3867, 0.7058, 0.2658], ["O", 0.4231, 0.7796, 0.9195], ["O", 0.2678, 0.9179, 0.792], ["Sc", 0.8101, 0.1024, 0.5787], ["Sc", 0.1492, 0.9648, 0.1471], ["Mg", 0.5145, 0.493, 0.0854], ["O", 0.2331, 0.7723, 0.2013], ["N", 0.6133, 0.7102, 0.4546], ["Sc", 0.6032, 0.8599, 0.6091], ["N", 0.2376, 0.572, 0.5747], ["O", 0.6282, 0.6126, 0.1817]]}, "run_times": ["r²SCAN and HSE06 on the channel in our DFT code, 2 runs (3 to 12 atoms): 22 to 28 s each on 16 vCPUs (AMD EPYC, Intel Xeon).", "melt and quench of the film with PET-MAD, 16 runs (142 atoms): 1,561 to 2,789 s each on 4 vCPUs (AMD EPYC).", "relaxation of the sheet on the film with PET-MAD and D3, 16 runs (178 atoms): 333 to 704 s each on 4 vCPUs (AMD EPYC).", "r²SCAN+rVV10 relaxation of the stack in our DFT code, 16 runs (178 atoms): 73 to 138 s each on 16 vCPUs (AMD EPYC, Intel Xeon).", "melt, quench and vibrations of the glass with PET-MAD, on its energy's gradient, 6 runs (115 atoms): 2,660 to 3,699 s each on 4 vCPUs (AMD EPYC, Intel Xeon).", "r²SCAN relaxation of the glass in our DFT code, 6 runs (115 atoms): 99 to 549 s each on 16 vCPUs (AMD EPYC, Intel Xeon).", "levels of the glass in our DFT code, once with HSE06 and twice with dielectric-dependent PBE0, 6 runs (115 atoms): 257 to 575 s each on 16 vCPUs (AMD EPYC, Intel Xeon)."]}